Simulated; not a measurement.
{"formula": "CaScGa2", "space_group": "P4/mmm", "property": "electric field gradients and quadrupole couplings", "method": {"name": "r²SCAN", "program": "dft", "known_error": "In our tests on 74 crystals, 83 quadrupole couplings of various elements lay typically 10% from the measured ones, and within 25% four times in five, though small ones can be far off."}, "notes": ["The gradients are for atoms at rest. Vzz is the tensor's principal value of largest size. A coupling is the size of eQVzz/h, for the isotope's tabulated quadrupole moment Q (Stone, IAEA, INDC(NDS)-0833, 2021)."], "caution": "Some of these results are doubtful; see the notes after them.", "structure": {"cell": {"a": 3.497, "c": 6.952}, "sites": [["Ca", "1a", 0, 0, 0], ["Sc", "1b", 0, 0, 0.5], ["Ga", "2h", 0.5, 0.5, 0.283]], "relaxed_in": "r²SCAN", "starting_structure": "a calculated one from the Alexandria database"}, "values": {"sites": {"Ca": {"Vzz_1e21_V_per_m2": -1.08, "asymmetry": 0.0, "isotope": "43Ca", "quadrupole_coupling_size_MHz": 1.07, "highest_NQR_line_MHz": 0.229}, "Sc": {"Vzz_1e21_V_per_m2": 2.41, "asymmetry": 0.0, "isotope": "45Sc", "quadrupole_coupling_size_MHz": 12.8, "highest_NQR_line_MHz": 2.75}, "Ga": {"Vzz_1e21_V_per_m2": 0.64, "asymmetry": 0.0, "Vzz_axis": "along c (towards a neighbouring Ga)", "isotope": "69Ga", "quadrupole_coupling_size_MHz": 2.65, "highest_NQR_line_MHz": 1.33}}}, "ground_state": {"method": "r²SCAN", "program": "dft", "energy_above_hull_meV_per_atom": 52, "magnetic_order": "none"}, "notes_on_the_results": {"notes": ["By Löwdin's projections, Ga's p orbital along the axis of Vzz holds 0.79 electrons, and the two across it 0.82 each on average. These counts move charge from anions to cations, so they compare only between sites with like neighbours, and to about 0.03 electron. In our tests an imbalance of under 0.2 electron followed the gradient poorly.", "At Ca and Sc, a coarser mesh of k-points may change the gradient by up to a quarter, or by 0.04 × 10²¹ V/m² where it is small."]}, "run_times": {"this_property": ["r²SCAN single point with electric field gradients (4 atoms, 11,264 k-points): 14 s on 16 vCPUs (AMD EPYC).", "r²SCAN single point with electric field gradients (4 atoms, 4,624 k-points): 17 s on 4 vCPUs (AMD EPYC).", "r²SCAN single point (4 atoms, 2,560 k-points): 21 s on 4 vCPUs (AMD EPYC).", "Together these used 6.3 vCPU-minutes."]}}